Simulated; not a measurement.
{"formula": "Eu2Cu6P5", "space_group": "I4/mmm", "property": "shifts of the vibrations at Γ with pressure", "method": {"name": "harmonic modes at Γ, from force constants by displacements in r²SCAN, in cells with 2% less and more volume, with the shape and atoms relaxed, in the same magnetic order", "program": "The DFT code, with our own scripts for the modes and their slopes", "known_error": "In our only test on a metal, Sb, the slope was nearly twice the measured one, while in 14 insulators without moments, half of 62 measured slopes, all under 10 cm⁻¹ per GPa, were met within 0.4."}, "notes": ["A Grüneisen parameter is −d ln ν/d ln V, and a slope is that times the frequency over the bulk modulus, both at zero pressure and 0 K.", "Under 50 cm⁻¹ neither a Grüneisen parameter nor a slope counts as a value, since a small error in the forces can change them much.", "In our tests, two codes' Grüneisen parameters differed by up to 0.15 for lines above 170 cm⁻¹, and mostly by up to 0.4 for those from 90 to 150, and none under 90 was compared. For a line near 90 cm⁻¹ that pressure softens fast, they were −5.9 and −4.4.", "In our tests on 20 non-magnetic metals in r²SCAN, 1.5 times the k-points along each axis changed the highest line's Grüneisen parameter by 3% or less in 18, and by 10 and 14% in the other two.", "The k-points can move a metal's low modes far: in our tests a denser mesh raised one by half in one metal, and made a large imaginary one real in another.", "The remaining notes are on the crystal's structure and ground state.", "r²SCAN puts Eu's filled 4f levels too high, which narrows the gap of a compound of divalent Eu or closes it, and its volume can be 5% too small. It also binds trivalent Eu too weakly, by about 0.6 eV for each Eu atom beyond its usual error, in our test against measurement.", "r²SCAN can choose the wrong magnetic order in a metal."], "caution": "Some of these results are doubtful; see the notes after them.", "structure": {"cell": {"a": 4.02, "c": 24.631}, "sites": [["Eu", "4e", 0, 0, 0.1487], ["Cu", "4d", 0, 0.5, 0.25], ["Cu", "8g", 0, 0.5, 0.0523], ["P", "2a", 0, 0, 0], ["P", "4e", 0, 0, 0.302], ["P", "4e", 0, 0, 0.3953]], "relaxed_in": "r²SCAN", "starting_structure": "a measured one from the Crystallography Open Database"}, "values": {"highest_mode_slope_cm-1_per_GPa": 8.6, "highest_mode_gruneisen_parameter": 2.5, "least_gruneisen_parameter_of_modes_from_50_cm-1": 1.8, "modes": [{"frequency_cm-1": 49, "symmetry": "Eg", "allowed_in": "Raman", "gruneisen_parameter": null, "slope_cm-1_per_GPa": null, "kinetic_energy_and_motion": "Cu 69%, Eu 16%"}, {"frequency_cm-1": 57, "symmetry": "Eu", "allowed_in": "infrared", "gruneisen_parameter": 3.5, "slope_cm-1_per_GPa": 1.9, "kinetic_energy_and_motion": "Cu 84%, P 15%"}, {"frequency_cm-1": 60, "symmetry": "Eg", "allowed_in": "Raman", "gruneisen_parameter": 3.4, "slope_cm-1_per_GPa": 2.0, "kinetic_energy_and_motion": "Cu 70%, P 21%"}, {"frequency_cm-1": 75, "symmetry": "Eu", "allowed_in": "infrared", "gruneisen_parameter": 2.1, "slope_cm-1_per_GPa": 1.5, "kinetic_energy_and_motion": "Cu 84%"}, {"frequency_cm-1": 94, "symmetry": "Eg", "allowed_in": "Raman", "gruneisen_parameter": 3.1, "slope_cm-1_per_GPa": 2.8, "kinetic_energy_and_motion": "Eu 62%, Cu 38%"}, {"frequency_cm-1": 100, "symmetry": "A1g", "allowed_in": "Raman", "gruneisen_parameter": 1.8, "slope_cm-1_per_GPa": 1.8, "kinetic_energy_and_motion": "Eu 91%"}, {"frequency_cm-1": 111, "symmetry": "A2u", "allowed_in": "infrared", "gruneisen_parameter": 2.4, "slope_cm-1_per_GPa": 2.5, "kinetic_energy_and_motion": "Cu 72%, Eu 20%"}, {"frequency_cm-1": 112, "symmetry": "Eu", "allowed_in": "infrared", "gruneisen_parameter": 2.5, "slope_cm-1_per_GPa": 2.6, "kinetic_energy_and_motion": "Eu 55%, Cu 44%"}, {"frequency_cm-1": 116, "symmetry": "B2u", "allowed_in": "neither Raman nor infrared", "gruneisen_parameter": 2.7, "slope_cm-1_per_GPa": 3.0, "kinetic_energy_and_motion": "Cu 100%"}, {"frequency_cm-1": 122, "symmetry": "Eg", "allowed_in": "Raman", "gruneisen_parameter": 2.7, "slope_cm-1_per_GPa": 3.1, "kinetic_energy_and_motion": "Cu 91%"}, {"frequency_cm-1": 128, "symmetry": "B1g", "allowed_in": "Raman", "gruneisen_parameter": 2.7, "slope_cm-1_per_GPa": 3.3, "kinetic_energy_and_motion": "Cu 100%"}, {"frequency_cm-1": 131, "symmetry": "A2u", "allowed_in": "infrared", "gruneisen_parameter": 2.4, "slope_cm-1_per_GPa": 3.0, "kinetic_energy_and_motion": "Eu 41%, Cu 34%, P 25%"}, {"frequency_cm-1": 163, "symmetry": "B1g", "allowed_in": "Raman", "gruneisen_parameter": 2.1, "slope_cm-1_per_GPa": 3.3, "kinetic_energy_and_motion": "Cu 100%"}, {"frequency_cm-1": 175, "symmetry": "A1g", "allowed_in": "Raman", "gruneisen_parameter": 1.88, "slope_cm-1_per_GPa": 3.1, "kinetic_energy_and_motion": "Cu 88%"}, {"frequency_cm-1": 193, "symmetry": "A2u", "allowed_in": "infrared", "gruneisen_parameter": 2.74, "slope_cm-1_per_GPa": 5.0, "kinetic_energy_and_motion": "P 55%, Cu 42%; stretches Cu–P"}, {"frequency_cm-1": 237, "symmetry": "A1g", "allowed_in": "Raman", "gruneisen_parameter": 1.88, "slope_cm-1_per_GPa": 4.2, "kinetic_energy_and_motion": "P 96%; stretches Cu–P"}, {"frequency_cm-1": 237, "symmetry": "Eu", "allowed_in": "infrared", "gruneisen_parameter": 2.72, "slope_cm-1_per_GPa": 6.1, "kinetic_energy_and_motion": "P 81%; stretches Cu–P"}, {"frequency_cm-1": 256, "symmetry": "Eu", "allowed_in": "infrared", "gruneisen_parameter": 1.94, "slope_cm-1_per_GPa": 4.7, "kinetic_energy_and_motion": "P 87%; stretches Cu–P"}, {"frequency_cm-1": 258, "symmetry": "Eg", "allowed_in": "Raman", "gruneisen_parameter": 2.32, "slope_cm-1_per_GPa": 5.7, "kinetic_energy_and_motion": "P 83%; stretches Cu–P"}, {"frequency_cm-1": 267, "symmetry": "A2u", "allowed_in": "infrared", "gruneisen_parameter": 2.54, "slope_cm-1_per_GPa": 6.5, "kinetic_energy_and_motion": "P 94%; stretches Cu–P"}, {"frequency_cm-1": 272, "symmetry": "Eg", "allowed_in": "Raman", "gruneisen_parameter": 2.05, "slope_cm-1_per_GPa": 5.3, "kinetic_energy_and_motion": "P 80%, Cu 20%; stretches Cu–P"}, {"frequency_cm-1": 289, "symmetry": "Eu", "allowed_in": "infrared", "gruneisen_parameter": 2.22, "slope_cm-1_per_GPa": 6.1, "kinetic_energy_and_motion": "P 83%, Cu 17%; stretches Cu–P"}, {"frequency_cm-1": 343, "symmetry": "A2u", "allowed_in": "infrared", "gruneisen_parameter": 2.49, "slope_cm-1_per_GPa": 8.1, "kinetic_energy_and_motion": "P 100%; stretches Cu–P and P–P"}, {"frequency_cm-1": 364, "symmetry": "A1g", "allowed_in": "Raman", "gruneisen_parameter": 2.5, "slope_cm-1_per_GPa": 8.6, "kinetic_energy_and_motion": "P 100%; stretches P–P and Cu–P"}], "bulk_modulus_GPa": 105, "percent_change_of_axes_for_1_percent_of_volume": {"a": 0.33, "c": 0.33}}, "ground_state": {"method": "r²SCAN", "program": "dft", "energy_above_hull_meV_per_atom": 0, "magnetic_order": "ferromagnetic", "kind_of_order_is_decided_in_this_method": false}, "notes_on_the_results": {"notes": ["If it's really a metal, free electrons largely hide the infrared lines.", "A separate calculation of its harmonic spectrum, by frozen waves, found no imaginary mode at its own wavevectors.", "The remaining notes are on the crystal's structure and ground state.", "The magnetic order is undecided, since the lowest states are too close to rank with confidence."]}, "run_times": {"this_property": ["r²SCAN relaxation in a fixed cell, 5 runs (13 atoms, 576 k-points, spin-polarised): from 28 s (3 steps) to 44 s (4 steps) on 16 vCPUs (AMD EPYC), summing to 3.1 min.", "r²SCAN finite-difference Γ-point phonons with their ground state, 3 runs (13 atoms, 576 k-points, spin-polarised): 12 to 25 min each on 16 vCPUs, summing to 58 min.", "Together these used 16 vCPU-hours."]}}